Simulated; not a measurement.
{"formula": "WCo3", "space_group": "Pmmn", "property": "shifts of the vibrations at Γ with pressure", "method": {"name": "harmonic modes at Γ, from force constants by displacements in r²SCAN, in cells with 2% less and more volume, with the shape and atoms relaxed, in the same magnetic order", "program": "The DFT code, with our own scripts for the modes and their slopes", "known_error": "In our only test on a metal, Sb, the slope was nearly twice the measured one, while in 14 insulators without moments, half of 62 measured slopes, all under 10 cm⁻¹ per GPa, were met within 0.4."}, "notes": ["A Grüneisen parameter is −d ln ν/d ln V, and a slope is that times the frequency over the bulk modulus, both at zero pressure and 0 K.", "In our tests, two codes' Grüneisen parameters differed by up to 0.15 for lines above 170 cm⁻¹, and mostly by up to 0.4 for those from 90 to 150, and none under 90 was compared. For a line near 90 cm⁻¹ that pressure softens fast, they were −5.9 and −4.4.", "In our tests on 20 non-magnetic metals in r²SCAN, 1.5 times the k-points along each axis changed the highest line's Grüneisen parameter by 3% or less in 18, and by 10 and 14% in the other two.", "The k-points can move a metal's low modes far: in our tests a denser mesh raised one by half in one metal, and made a large imaginary one real in another.", "The values leave out spin–orbit coupling.", "The remaining notes are on the crystal's structure and ground state.", "r²SCAN puts the magnetic metals Cr, Fe and Co too low in energy beside many of their compounds, so one that has been made can seem unstable, most of all where that element is among its competing phases.", "r²SCAN can give a metal moments that are too large, or that the real one lacks, and can choose the wrong order."], "caution": "Some of these results are doubtful; see the notes after them.", "structure": {"origin_choice": 2, "cell": {"a": 4.128, "b": 5.124, "c": 4.39}, "sites": [["W", "2a", 0.25, 0.25, 0.1619], ["Co", "2b", 0.25, 0.75, 0.1828], ["Co", "4e", 0.25, -0.0024, 0.6645]], "relaxed_in": "r²SCAN", "starting_structure": "a calculated one from the Alexandria database"}, "values": {"highest_mode_slope_cm-1_per_GPa": 2.1, "highest_mode_gruneisen_parameter": 1.73, "least_gruneisen_parameter_of_modes_from_50_cm-1": 1.16, "modes": [{"frequency_cm-1": 113, "symmetry": "B3g", "allowed_in": "Raman", "gruneisen_parameter": 2.9, "slope_cm-1_per_GPa": 1.4, "kinetic_energy_and_motion": "W 88%"}, {"frequency_cm-1": 120, "symmetry": "Ag", "allowed_in": "Raman", "gruneisen_parameter": 3.9, "slope_cm-1_per_GPa": 2.0, "kinetic_energy_and_motion": "W 92%"}, {"frequency_cm-1": 125, "symmetry": "B2g", "allowed_in": "Raman", "gruneisen_parameter": 1.6, "slope_cm-1_per_GPa": 0.9, "kinetic_energy_and_motion": "W 94%"}, {"frequency_cm-1": 179, "symmetry": "B3g", "allowed_in": "Raman", "gruneisen_parameter": 2.16, "slope_cm-1_per_GPa": 1.6, "kinetic_energy_and_motion": "Co 99%"}, {"frequency_cm-1": 188, "symmetry": "B2u", "allowed_in": "infrared", "gruneisen_parameter": 2.27, "slope_cm-1_per_GPa": 1.8, "kinetic_energy_and_motion": "Co 61%, W 39%"}, {"frequency_cm-1": 188, "symmetry": "B3u", "allowed_in": "infrared", "gruneisen_parameter": 2.1, "slope_cm-1_per_GPa": 1.7, "kinetic_energy_and_motion": "Co 51%, W 49%"}, {"frequency_cm-1": 191, "symmetry": "B1u", "allowed_in": "infrared", "gruneisen_parameter": 2.19, "slope_cm-1_per_GPa": 1.8, "kinetic_energy_and_motion": "Co 53%, W 47%"}, {"frequency_cm-1": 198, "symmetry": "B2g", "allowed_in": "Raman", "gruneisen_parameter": 2.18, "slope_cm-1_per_GPa": 1.8, "kinetic_energy_and_motion": "Co 100%"}, {"frequency_cm-1": 201, "symmetry": "Au", "allowed_in": "neither Raman nor infrared", "gruneisen_parameter": 1.84, "slope_cm-1_per_GPa": 1.6, "kinetic_energy_and_motion": "Co 100%"}, {"frequency_cm-1": 202, "symmetry": "Ag", "allowed_in": "Raman", "gruneisen_parameter": 2.34, "slope_cm-1_per_GPa": 2.0, "kinetic_energy_and_motion": "Co 97%"}, {"frequency_cm-1": 208, "symmetry": "B2u", "allowed_in": "infrared", "gruneisen_parameter": 2.08, "slope_cm-1_per_GPa": 1.8, "kinetic_energy_and_motion": "Co 97%"}, {"frequency_cm-1": 224, "symmetry": "B3g", "allowed_in": "Raman", "gruneisen_parameter": 2.61, "slope_cm-1_per_GPa": 2.5, "kinetic_energy_and_motion": "Co 95%"}, {"frequency_cm-1": 236, "symmetry": "B2u", "allowed_in": "infrared", "gruneisen_parameter": 2.82, "slope_cm-1_per_GPa": 2.8, "kinetic_energy_and_motion": "Co 93%"}, {"frequency_cm-1": 248, "symmetry": "B3u", "allowed_in": "infrared", "gruneisen_parameter": 1.92, "slope_cm-1_per_GPa": 2.0, "kinetic_energy_and_motion": "Co 100%"}, {"frequency_cm-1": 251, "symmetry": "B3g", "allowed_in": "Raman", "gruneisen_parameter": 2.49, "slope_cm-1_per_GPa": 2.6, "kinetic_energy_and_motion": "Co 93%"}, {"frequency_cm-1": 267, "symmetry": "B1g", "allowed_in": "Raman", "gruneisen_parameter": 1.89, "slope_cm-1_per_GPa": 2.1, "kinetic_energy_and_motion": "Co 100%"}, {"frequency_cm-1": 267, "symmetry": "Ag", "allowed_in": "Raman", "gruneisen_parameter": 1.71, "slope_cm-1_per_GPa": 1.9, "kinetic_energy_and_motion": "Co 99%"}, {"frequency_cm-1": 274, "symmetry": "B1u", "allowed_in": "infrared", "gruneisen_parameter": 1.78, "slope_cm-1_per_GPa": 2.1, "kinetic_energy_and_motion": "Co 98%"}, {"frequency_cm-1": 274, "symmetry": "B2g", "allowed_in": "Raman", "gruneisen_parameter": 2.73, "slope_cm-1_per_GPa": 3.2, "kinetic_energy_and_motion": "Co 94%"}, {"frequency_cm-1": 279, "symmetry": "B1u", "allowed_in": "infrared", "gruneisen_parameter": 1.16, "slope_cm-1_per_GPa": 1.4, "kinetic_energy_and_motion": "Co 100%"}, {"frequency_cm-1": 281, "symmetry": "Ag", "allowed_in": "Raman", "gruneisen_parameter": 1.73, "slope_cm-1_per_GPa": 2.1, "kinetic_energy_and_motion": "Co 95%"}], "bulk_modulus_GPa": 235, "percent_change_of_axes_for_1_percent_of_volume": {"a": 0.38, "b": 0.32, "c": 0.3}}, "ground_state": {"method": "r²SCAN", "program": "dft", "energy_above_hull_meV_per_atom": 105, "magnetic_order": "antiferromagnetic"}, "notes_on_the_results": {"notes": ["If it's really a metal, free electrons largely hide the infrared lines.", "A separate calculation of its harmonic spectrum, by frozen waves, found no imaginary mode at its own wavevectors.", "The remaining notes are on the crystal's structure and ground state.", "Another structure of this formula, a measured one (COD 1524836) in space group P6_3/mmc, lies 17 meV per atom below the crystal."]}, "run_times": {"this_property": ["r²SCAN relaxation in a fixed cell, 8 runs (16 atoms, 448 k-points, spin-polarised): from 30 s to 54 s (both of those: 3 steps) on 16 vCPUs (AMD EPYC), summing to 5.1 min.", "r²SCAN finite-difference Γ-point phonons with their ground state, 3 runs (16 atoms, 448 k-points, spin-polarised): 63 to 68 min each on 16 vCPUs (Intel Xeon), summing to 3.3 h.", "Together these used 53 vCPU-hours."]}}